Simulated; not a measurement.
{"formula": "BaAgP3O9", "space_group": "P2_12_12_1", "property": "point defect", "of": {"defect": "Cl on O's site", "site": ["O", "4a", 0.1886, 0.6994, 0.1287]}, "method": {"name": "r²SCAN supercell at one k-point, searched from several starting structures in PBEsol, corrected for its size, and set against HSE06's band edges", "program": "VASP 6.6.1, with our DFT code for the band edges and the permittivity, and pydefect 0.10.1 for the correction", "known_error": "Twenty donors' levels were 0.15 eV from measured ones on average, but the seven deeper than 0.1 eV were 0.4 off and the worst 1.4; formation energies were 0.5 eV off for Schottky and Frenkel pairs, nearly all in halides, and a like calculation of neutral oxygen vacancies was 0.8 eV off."}, "notes": ["Only the nearest neighbours are listed, so longer bonds may be left out.", "The remaining notes are on the crystal's structure and ground state.", "r²SCAN puts Cu's and Ag's filled d levels too high, so such a compound's gap is typically 0.8 to 1.5 eV too narrow, and can close."], "caution": "Some of these results are doubtful; see the notes after them.", "values": {"stable_charges": null, "transition_levels": null, "formation_energy_with_fermi_level_at_valence_band_top_eV": null, "formation_energy_with_fermi_level_in_mid_gap_eV": null}, "structure": {"cell": {"a": 5.91, "b": 11.113, "c": 12.358}, "sites": [["Ag", "4a", 0.1029, 0.0166, 0.3665], ["Ba", "4a", 0.0958, 0.3904, 0.4187], ["P", "4a", 0.0896, 0.2956, 0.6854], ["P", "4a", 0.1055, 0.6537, 0.6432], ["P", "4a", 0.1113, 0.9138, 0.6317], ["O", "4a", -0.0075, 0.0627, 0.9308], ["O", "4a", 0.0139, 1.001, 0.5526], ["O", "4a", 0.0837, 0.1797, 0.763], ["O", "4a", 0.0766, 0.4021, 0.7732], ["O", "4a", 0.1062, 0.7815, 0.5806], ["O", "4a", 0.1154, 0.7979, 0.886], ["O", "4a", 0.1633, 0.0587, 0.1796], ["O", "4a", 0.1733, 0.3673, 0.1978], ["O", "4a", 0.1886, 0.6994, 0.1287]], "relaxed_in": "r²SCAN", "starting_structure": "a measured one from the Crystallography Open Database"}, "ground_state": {"method": "r²SCAN", "program": "our DFT code", "energy_above_hull_meV_per_atom": 0, "magnetic_order": "none"}, "notes_on_the_results": {"notes": ["Charges from +1 to −1 were calculated, in a supercell of 112 atoms whose images lie 11.8 Å apart. There, at one mean-value k-point, away from Γ, VASP relaxed 13 defect structures with PBEsol, and then, with r²SCAN, the best at each charge that the defect held. A relaxation stops, often at its first step in the second functional, once it is predicted to gain under 4 meV more in the first or 8 meV in the second, and that gain is counted. One that runs out of steps may have up to 50 meV left. The size correction (after Kumagai and Oba) uses a static permittivity of 6.3 to 7.2 by axis. Of three sites it is on the one that is lowest at a charge of +1, by 0.14 and 1.24 eV in PBEsol. Its other charges were started only there, and on another site its levels may differ. Of the nine sites that O has, only three were calculated.", "The band edges are HSE06's, by our DFT code, 5.1 eV apart. Aligned by the mean electrostatic potential, HSE06's valence-band top lies 1.03 eV below r²SCAN's, and its conduction-band bottom 0.46 eV above r²SCAN's, whose gap is 3.65 eV with the supercell's settings. Unless it is said below, a deep level stays put while those edges move, so its depth changes by that edge's shift.", "The defect's levels aren't settled, since at a charge of +1 a run didn't finish or didn't settle.", "The study goes on without counting those runs of the defect, so none of the numbers below is settled. As the Fermi level rises through the gap, the defect's charge goes from +1 to −1. (+1/−1) lies 2.68 eV above the valence-band top and 2.45 eV below the conduction-band bottom. It takes more than one electron at once (negative U), and there the charge 0 lies 0.40 eV higher.", "At a charge of +1, it has 1 P at 1.98 Å, where O had 1 P at 1.49 Å, and lies 0.5 Å off the site. At a charge of −1, it has 1 Ag at 2.48 Å, 1 P at 2.70 Å, 2 Ba at 2.93 to 3.11 Å and 2 O at 2.94 to 2.99 Å, where O had 1 P at 1.49 Å, 1 O at 2.53 Å, 1 Ag at 2.66 Å and 2 Ba at 2.77 to 3.06 Å, and lies 0.8 Å off the site, and 2 O atoms have moved 1.5 to 1.6 Å away from the defect's site.", "Formation energy, not settled: 3.02 eV with the Fermi level in mid-gap (0.45 eV at the valence-band top and 0.69 eV at the conduction-band bottom), under the conditions of growth that favour the defect most, with chemical potentials, counted from the elements at 0 K, of −1.28 eV for Cl and −2.03 eV for O, in equilibrium with elemental Ag, solid AgCl from the Materials Project and solid Ba₂P₆O₁₇ from the Materials Project.", "At a charge of 0 the defect can capture an electron from the conduction-band bottom, which frees 2.85 eV. Its luminescence isn't settled, since its levels aren't, so these numbers are only for information. The atoms then move, by 18.1 amu^½ Å in mass-weighted distance, and give 2.17 eV to phonons, so the emission peaks at 0.67 eV. Of that relaxation, 0.41 eV is the correction for the cell's size, mostly for the ions' polarisation beyond it. The motion and its forces are only those within the cell. By the forces that set off that motion, the phonons' mean energy is 52 meV, and so the Huang–Rhys factor is 42. That makes the band 0.79 eV wide at half its height in the cold, and 0.91 eV at 300 K. The two states' parabolas cross 0.05 eV up, which is the classical barrier to capture without light. Any error in HSE06's gap passes into these energies. This capture is at the level (0/−1), 2.28 eV above the valence-band top and 2.85 eV below the conduction-band bottom. That isn't among the levels above, since the state at a charge of 0 misses being stable by 0.40 eV where it comes nearest. In that state, with one unpaired electron and 66% of the atoms' spin on one P and one Cl, it has 1 P at 2.33 Å, 1 Ag at 2.53 Å, 1 O at 2.85 Å and 2 Ba at 3.10 to 3.18 Å, where O had 1 P at 1.49 Å, 1 O at 2.53 Å, 1 Ag at 2.66 Å and 2 Ba at 2.77 to 3.06 Å, and lies 0.8 Å off the site, and one Ag atom has moved 0.7 Å away from the defect's site.", "At a charge of +1 at least one starting structure didn't settle, or rearranged the whole cell, and is left out."]}, "run_times": {"this_property": ["Our DFT code, r²SCAN single point (56 atoms, 12 k-points): 60 s on 4 vCPUs (AMD EPYC).", "Our DFT code, HSE06 single point with band energies (56 atoms, 8 k-points, bands at 1 k-point): 4.8 min on 32 vCPUs (AMD EPYC).", "Our DFT code, r²SCAN single point with band energies (56 atoms, 45 k-points, bands at 4 k-points): 41 s on 16 vCPUs (AMD EPYC).", "Our DFT code, r²SCAN DFPT Γ-point phonons, permittivity and Born charges with their ground state (56 atoms, 12 k-points, further k-points of its own for the field's response): 6.8 min on 16 vCPUs (AMD EPYC).", "pydefect, finite-size charge corrections, 14 runs: 2 to 3 s each on 4 vCPUs (AMD EPYC), summing to 40 s.", "Its runs, timed or not, include those on the perfect crystal, and any on an element, but not those behind its hull of competing phases."]}}